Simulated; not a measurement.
{"formula": "C10H6N2O4", "space_group": "P-1", "property": "point defect", "of": {"defect": "O vacancy", "site": ["O", "2i", 0.293, 0.4278, 0.9242]}, "method": {"name": "DD-RSH-CAM supercell at one k-point, with the atoms held where r²SCAN+rVV10 left them after a search in PBEsol, and corrected for its size", "program": "VASP 6.6.1, with our DFT code for the band gap and the permittivities, and pydefect 0.10.1 for the correction", "known_error": "Seven anion vacancies' levels were 0.2 eV from measured ones on average."}, "notes": ["In our tests on nine oxides of Zn, Cd or main-group metals, DD-RSH-CAM's gap was always wider than the measured one, by 0.7 eV on average. So this gap may be too wide, and levels may lie nearer one edge or both than is given.", "The remaining notes are on the crystal's structure and ground state.", "In a crystal of molecules, the gap in r²SCAN+rVV10 was typically 35 to 45% narrower than by G₀W₀ in our tests."], "caution": "Some of these results are doubtful; see the notes after them.", "values": {"host_band_gap_eV": 4.07, "stable_charges": [1, 0], "transition_levels": [{"charges": "+1/0", "above_valence_band_eV": 0.95, "below_conduction_band_eV": 3.12}]}, "structure": {"cell": {"a": 7.494, "b": 7.036, "c": 9.085, "alpha": 111.64, "beta": 104.01, "gamma": 91.12}, "sites": [["C", "2i", 0.0243, 0.192, 0.2433], ["C", "2i", 0.0602, 0.3358, 0.177], ["C", "2i", 0.0997, 0.2274, 0.4065], ["C", "2i", 0.1722, 0.5161, 0.2766], ["C", "2i", 0.2165, 0.4107, 0.5133], ["C", "2i", 0.2526, 0.5579, 0.4452], ["C", "2i", 0.3006, 0.468, 0.6851], ["C", "2i", 0.3696, 0.7424, 0.5438], ["C", "2i", 0.417, 0.6471, 0.7798], ["C", "2i", 0.4511, 0.7816, 0.7063], ["H", "2i", 0.0009, 0.6967, 0.952], ["H", "2i", 0.0692, 0.1127, 0.4519], ["H", "2i", 0.0653, 0.95, 0.8345], ["H", "2i", 0.2041, 0.6288, 0.2285], ["H", "2i", 0.3965, 0.8512, 0.4907], ["H", "2i", 0.4818, 0.6819, 0.908], ["O", "2i", 0.2071, 0.159, 0.6979], ["O", "2i", 0.293, 0.4278, 0.9242], ["O", "2i", 0.3349, 0.0112, 0.0551], ["O", "2i", 0.4021, 0.9061, 0.2556], ["N", "2i", 0.2648, 0.3424, 0.7747], ["N", "2i", 0.4203, 0.0322, 0.1943]], "relaxed_in": "r²SCAN+rVV10", "starting_structure": "a measured one from the Crystallography Open Database"}, "ground_state": {"method": "r²SCAN+rVV10", "program": "our DFT code", "energy_above_hull_meV_per_atom": 511, "magnetic_order": "none"}, "notes_on_the_results": {"notes": ["Charges from +2 to −2 were calculated, in a supercell of 88 atoms whose images lie 9.2 Å apart. There, at one mean-value k-point, away from Γ, VASP relaxed eleven defect structures with PBEsol, and then, with r²SCAN+rVV10, the best at each charge that the defect held. A relaxation stops, often at its first step in the second functional, once it is predicted to gain under 4 meV more in the first or 8 meV in the second, and that gain is counted. One that runs out of steps may have up to 50 meV left. The size correction (after Kumagai and Oba) uses a static permittivity of 2.7 to 4.7 by axis. Of three sites it is on the one that is lowest at a charge of 0, by 0.02 and 0.09 eV in PBEsol. Its other charges were started only there, and on another site its levels may differ. Of the four sites that O has, only three were calculated.", "VASP then ran DD-RSH-CAM on two of the defect's structures and on the perfect cell, with the atoms held. Those are the states that were stable in r²SCAN or might become so, and the hybrid hasn't tested any other charge. The valence-band top is the perfect cell's highest level, moved by r²SCAN's step from its k-point to the true top, and the gap of 4.1 eV is DD-RSH-CAM's by our DFT code. DD-RSH-CAM's share of exact exchange falls from 100% at short range to 31% at long range, which is the inverse of the crystal's electronic permittivity, and is half way between at 0.4 Å.", "As the Fermi level rises through the gap, the defect's charge goes from +1 to 0. (+1/0) lies 0.95 eV above the valence-band top and 3.12 eV below the conduction-band bottom. No negative state was found to be stable in the gap.", "Counting from the valence-band top, the study from r²SCAN+rVV10's energies, in HSE06's gap of 2.8 eV, has (+1/0) at 0.46 eV. That puts (+1/0) 2.38 eV below HSE06's conduction-band bottom.", "At a charge of 0, its nearest N (at first 1.23 Å away) moves about 0.05 Å inwards. At a charge of +1, with one unpaired electron and 79% of the atoms' spin on one O and one N, its nearest N (at first 1.23 Å away) moves about 0.1 Å outwards.", "At a charge of 0, DD-RSH-CAM leaves a force of 2.2 eV/Å, net of any in the perfect cell, on an atom, so that state might gain up to some tenths of an eV by relaxing.", "The remaining notes are on the crystal's structure and ground state.", "The crystal's relaxation moved far from the starting structure.", "Its volume ends 10% smaller and its cell's b ends 9% shorter than in the measured structure from which it began. The calculation leaves out thermal and zero-point expansion."]}, "run_times": {"this_property": ["Our DFT code, r²SCAN DFPT permittivity and Born charges with their ground state (44 atoms, 36 k-points, further k-points of its own for the field's response): 15 s on 16 vCPUs (AMD EPYC).", "Our DFT code, RPA@r²SCAN dielectric matrix at one q-point with its ground state (44 atoms, 2 k-points, 1,789 empty bands, 150 eV screening cutoff): 40 s on 16 vCPUs (AMD EPYC).", "Our DFT code, DD-RSH-CAM single point (44 atoms, 36 k-points): 2.6 min on 32 vCPUs (Intel Xeon).", "Our DFT code, DD-RSH-CAM's screened stand-in single point with band energies (44 atoms, 36 k-points, bands at 3 k-points): 3.4 min on 32 vCPUs (Intel Xeon).", "Our DFT code, r²SCAN single point, 2 runs (44 atoms): 10 s (96 k-points) and 11 s (36 k-points) on 16 vCPUs (AMD EPYC).", "Our DFT code, r²SCAN single point with band energies, 3 runs (44 atoms): from 11 s (48 k-points, bands at 4 k-points) to 17 s (36 k-points, bands at 69 k-points) on 16 vCPUs, summing to 40 s.", "Our DFT code, HSE06 single point with band energies (44 atoms, 36 k-points, bands at 3 k-points): 4.1 min on 32 vCPUs (Intel Xeon).", "Our DFT code, r²SCAN DFPT Γ-point phonons, permittivity and Born charges with their ground state (44 atoms, 36 k-points, further k-points of its own for the field's response): 2.9 min on 16 vCPUs (Intel Xeon).", "pydefect, finite-size charge corrections, 11 runs: 2 to 4 s each on 4 vCPUs, summing to 26 s.", "Its runs, timed or not, include those on the perfect crystal, and the semilocal search for the defect's structures."]}}